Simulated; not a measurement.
{"material": "amorphous SiO₂/largely crystalline HfO₂ with an oxide layer of 50% Bi and 50% Sc, at 3.6×10¹⁴ cations/cm²", "family": "thinner and thicker dipole layers between amorphous silica and largely crystalline hafnia", "design": {"dopant": "Sc", "codopant": "Bi", "share": 50, "cations": 4}, "added_cations_1e14_per_cm2": {"Bi": 1.81, "Sc": 1.81}, "method": "Learned potentials made this structure. NEP89 quenched the two films, and PET-MAD relaxed them, and then, with every mass set to 25 u, melted the middle of the stack at 5000 K, held it at 3200 K for 4.5 ps, cooled it to 1400 K in 9 ps and then to 100 K, and relaxed it. r²SCAN at 500 eV (PAW, Γ point, dipole correction) then relaxed it for up to 12 steps, towards 0.12 eV/Å. Atoms tagged 0 stayed where the potentials put them, and those tagged 2 moved as one body. The undoped stacks' and crystalline oxides' values were calculated beforehand in the DFT code, with the same PAW files. A threshold shift is the vacuum step of a blank, which is the same stack with a layer of HfO₂, less this stack's. The blank's layer has as many cations as this one. What HSE06 adds to the blank is taken from a blank with eight. No cell was tested for whether bonds still join the silica to the hafnia.", "check_against_measurements": "At this dose the method failed its check. With La, Al and Y, mean shifts from the blank were 0.165 V off, where predicting no shift gives 0.166, though the three came out in the measured order. From the stack with no layer, which wasn't the check's zero, they were 0.05 V off. The measured values were interpolated or scaled from other doses, and the other elements and quantities are unchecked at this one. No measured shift was compared for Bi. Measured with Sc alone, in other stacks: −0.05 V for a whole film of its oxide, with fixed charge taken out (Adachi et al., ECS Transactions 11(4), 157, 2007).", "limits": "There is no silicon channel, gate metal or fixed charge, and the layer was put at the interface by hand. The potentials have no explicit long-range electrostatics. PET-MAD's energies favour large dipoles more than r²SCAN's do, so it probably exaggerates differences between layers. The slab's free faces can set its gap. The melt's height is fixed by an assumed volume for each oxide, which the added thickness mostly repeats.", "note": "This is one small glass. Its step scatters from glass to glass by 0.6 to 1.2 V, depending on the layer, so only the mean of many is a prediction. A state's shares are as the DFT code divides it among the atoms, and another division would give other shares.", "zero_of_the_shifts": "The blank only adds HfO₂ to HfO₂, which should shift nothing, yet its vacuum step lies 0.21 ± 0.05 V from that of the stack with no layer, for an unknown cause. So the zero of these shifts is unsure by about that much, and those from the blank were mostly more negative than the measured ones.", "threshold_shift_of_all_cells_V": {"mean": -0.332, "standard_error": 0.062, "cells": 126, "mean_from_the_stack_with_no_layer": -0.119}, "r2SCAN": {"vacuum_step_hafnia_less_silica_eV": -1.546, "slab_gap_eV": 3.864, "highest_filled_state_shares": {"O": 0.94, "Si": 0.0, "Hf": 0.03, "Bi": 0.01, "Sc": 0.01}, "lowest_empty_state_shares": {"O": 0.41, "Si": 0.0, "Hf": 0.16, "Bi": 0.4, "Sc": 0.02}, "threshold_shift_V": -0.77, "largest_force_left_eV_per_angstrom": 0.14, "dopants": {"Bi": {"effective_coordination_number": 3.13, "oxygen_bond_angstrom": 2.127, "share_of_its_oxygens_on_Si": 0.0, "share_of_its_oxygens_on_Hf": 0.86}, "Sc": {"effective_coordination_number": 4.34, "oxygen_bond_angstrom": 2.03, "share_of_its_oxygens_on_Si": 0.0, "share_of_its_oxygens_on_Hf": 0.89}}, "Si_O_Si_bridges": 47, "oxygens_on_one_Si": 2, "O_O_bonds": 0}, "structure_from_the_learned_potentials": {"cell_angstrom": [10.5, 10.5, 28.0], "elements": "O O Si O Si O O O O O Si Si O O O O O O O Si O O Si O O O O O Si O O O O Si O Si O Si O O Si O O O Si O O O Si O Si Si Si Si Si O O O O O O O O O Si Si Si Si O Si O Si Hf O O O Hf Hf O O O O O O Hf Hf O O O O O O O O O O O O O O O Hf Hf O O Hf Hf O O Hf Hf O O O Hf O O Hf Hf Hf O Hf O O O O O Hf O O Hf Hf O Hf O O O O Hf Hf O O Hf Hf Bi O O Sc Bi O Sc O O O", "tags": "0001001101111000001110110011010100000101011001001011111111001111100000001122122121212221211112212222221121111222212211221121211222112111121211121111111111", "positions_angstrom": [[3.497, 2.172, 6.24], [4.709, 10.22, 8.567], [0.591, 2.062, 8.601], [7.487, 2.578, 9.292], [2.102, 1.363, 6.25], [1.678, 7.81, 5.142], [0.566, 2.109, 10.218], [3.142, 3.538, 11.044], [9.574, 1.588, 8.258], [8.586, 0.445, 10.449], [6.931, 4.018, 9.69], [9.403, 5.21, 11.312], [5.684, 3.868, 10.672], [1.025, 2.388, 5.584], [9.637, 4.157, 6.332], [4.038, 8.484, 5.794], [7.383, 0.137, 8.209], [5.687, 0.768, 6.4], [4.749, 8.299, 10.657], [4.355, 4.595, 11.224], [10.28, 6.01, 10.199], [10.448, 8.305, 8.875], [4.561, 1.004, 9.52], [8.07, 4.739, 10.561], [1.365, 6.654, 7.522], [8.922, 6.267, 7.953], [8.239, 7.69, 10.178], [2.315, 7.83, 9.802], [2.509, 8.99, 5.9], [8.596, 9.214, 12.358], [2.26, 10.498, 5.374], [3.202, 1.074, 10.405], [4.19, 7.248, 8.17], [8.236, 1.189, 9.077], [9.948, 6.637, 5.607], [6.011, 10.142, 7.541], [7.526, 5.428, 5.913], [3.857, 7.322, 9.744], [5.747, 3.474, 6.314], [5.231, 9.794, 12.764], [4.978, 2.168, 6.854], [8.928, 6.428, 12.348], [10.152, 3.901, 11.939], [4.911, 2.234, 8.497], [9.001, 5.64, 6.461], [6.535, 7.563, 12.336], [5.216, 6.1, 6.274], [1.629, 1.094, 7.798], [0.252, 2.382, 11.782], [0.963, 3.523, 7.961], [5.046, 8.263, 12.269], [9.448, 7.075, 9.252], [5.603, 0.75, 12.219], [3.089, 2.082, 11.712], [8.038, 7.728, 11.804], [3.976, 5.825, 10.274], [4.491, 4.956, 12.752], [1.67, 2.024, 12.502], [6.573, 4.87, 8.367], [2.074, 9.091, 7.452], [9.747, 1.284, 12.534], [5.741, 0.856, 10.613], [1.751, 4.613, 13.963], [4.392, 1.756, 12.665], [8.493, 0.338, 12.037], [6.244, 4.941, 6.76], [4.938, 7.596, 6.802], [1.471, 7.997, 8.448], [6.199, 8.6, 7.074], [1.042, 6.544, 5.923], [1.518, 5.007, 5.639], [0.704, 3.779, 6.359], [9.935, 9.507, 18.631], [4.643, 4.923, 19.116], [6.471, 6.581, 21.043], [9.971, 4.058, 20.853], [6.558, 4.252, 18.526], [8.221, 5.466, 21.335], [8.217, 9.345, 22.789], [10.283, 5.093, 16.792], [6.471, 4.057, 20.851], [1.518, 1.912, 15.737], [2.971, 6.581, 21.045], [8.285, 8.517, 17.742], [4.72, 5.467, 21.335], [1.219, 0.218, 21.321], [8.224, 6.906, 22.855], [8.254, 5.221, 19.29], [9.97, 1.338, 21.035], [1.671, 7.051, 15.227], [8.262, 0.033, 19.281], [4.428, 5.621, 15.507], [6.191, 8.065, 15.603], [4.718, 9.346, 22.793], [4.721, 6.906, 22.858], [6.62, 5.589, 17.224], [6.468, 9.309, 20.84], [4.719, 4.092, 22.804], [9.971, 6.584, 21.033], [4.718, 1.65, 22.85], [9.971, 9.312, 20.838], [6.471, 8.056, 22.426], [7.809, 9.038, 15.811], [4.938, 0.166, 19.236], [2.971, 9.307, 20.839], [1.302, 6.516, 17.117], [9.855, 4.212, 18.596], [0.812, 2.811, 18.5], [8.378, 3.125, 17.694], [1.219, 5.466, 21.334], [9.971, 8.054, 22.42], [1.221, 4.093, 22.806], [1.22, 1.65, 22.852], [0.901, 9.938, 14.119], [2.971, 8.055, 22.426], [2.97, 1.333, 21.034], [0.9, 8.107, 18.292], [4.791, 1.036, 17.516], [9.97, 2.8, 22.433], [6.47, 2.799, 22.432], [3.115, 10.23, 17.262], [1.556, 1.184, 17.634], [8.219, 4.092, 22.808], [5.804, 2.71, 17.397], [2.969, 4.057, 20.85], [5.034, 8.162, 18.601], [2.296, 4.626, 16.828], [4.719, 0.217, 21.319], [1.216, 6.905, 22.855], [6.47, 1.334, 21.037], [0.912, 3.82, 15.484], [2.838, 4.116, 18.682], [8.22, 1.65, 22.854], [3.047, 8.785, 18.67], [1.26, 10.452, 19.243], [9.692, 2.867, 14.972], [3.136, 7.081, 17.634], [1.219, 9.345, 22.792], [3.322, 5.903, 14.049], [8.22, 0.22, 21.32], [3.276, 2.24, 18.166], [6.371, 10.383, 17.022], [6.628, 9.341, 18.738], [2.97, 2.799, 22.429], [0.455, 8.01, 13.727], [9.323, 8.109, 15.001], [1.191, 5.357, 19.145], [10.379, 0.792, 14.969], [7.723, 2.523, 15.716], [8.324, 0.47, 15.202], [5.192, 6.826, 16.803], [7.15, 1.024, 12.681], [10.364, 0.145, 17.028], [3.842, 7.606, 13.072]]}, "structure_after_r2SCAN": {"cell_angstrom": [10.5, 10.5, 28.0], "elements": "O O Si O Si O O O O O Si Si O O O O O O O Si O O Si O O O O O Si O O O O Si O Si O Si O O Si O O O Si O O O Si O Si Si Si Si Si O O O O O O O O O Si Si Si Si O Si O Si Hf O O O Hf Hf O O O O O O Hf Hf O O O O O O O O O O O O O O O Hf Hf O O Hf Hf O O Hf Hf O O O Hf O O Hf Hf Hf O Hf O O O O O Hf O O Hf Hf O Hf O O O O Hf Hf O O Hf Hf Bi O O Sc Bi O Sc O O O", "tags": "0001001101111000001110110011010100000101011001001011111111001111100000001122122121212221211112212222221121111222212211221121211222112111121211121111111111", "positions_angstrom": [[3.497, 2.172, 6.24], [4.709, 10.22, 8.567], [0.591, 2.062, 8.601], [7.519, 2.593, 9.26], [2.102, 1.363, 6.25], [1.678, 7.81, 5.142], [0.63, 2.139, 10.22], [3.237, 3.695, 11.386], [9.574, 1.588, 8.258], [8.598, 0.441, 10.447], [6.974, 4.022, 9.686], [9.463, 5.206, 11.326], [5.68, 3.8, 10.583], [1.025, 2.388, 5.584], [9.637, 4.157, 6.332], [4.038, 8.484, 5.794], [7.383, 0.137, 8.209], [5.687, 0.768, 6.4], [4.776, 8.3, 10.677], [4.526, 4.659, 11.296], [10.304, 5.96, 10.154], [10.448, 8.305, 8.875], [4.616, 1.018, 9.541], [8.093, 4.717, 10.622], [1.365, 6.654, 7.522], [8.922, 6.267, 7.953], [8.311, 7.687, 10.212], [2.337, 7.826, 9.796], [2.509, 8.99, 5.9], [8.808, 9.23, 12.382], [2.26, 10.498, 5.374], [3.292, 1.226, 10.454], [4.19, 7.248, 8.17], [8.236, 1.189, 9.077], [9.948, 6.637, 5.607], [6.011, 10.142, 7.541], [7.526, 5.428, 5.913], [3.883, 7.323, 9.754], [5.747, 3.474, 6.314], [5.28, 9.81, 12.753], [4.978, 2.168, 6.854], [9.08, 6.443, 12.37], [10.259, 3.928, 11.974], [4.911, 2.234, 8.497], [9.001, 5.64, 6.461], [6.698, 7.642, 12.332], [5.216, 6.1, 6.274], [1.629, 1.094, 7.798], [0.346, 2.394, 11.795], [0.963, 3.523, 7.961], [5.2, 8.283, 12.255], [9.472, 7.057, 9.251], [5.716, 0.756, 12.24], [3.207, 2.155, 11.818], [8.224, 7.765, 11.848], [4.035, 5.851, 10.34], [5.071, 5.08, 12.715], [1.755, 2.031, 12.544], [6.573, 4.87, 8.367], [2.074, 9.091, 7.452], [9.829, 1.322, 12.499], [5.81, 0.844, 10.624], [2.936, 4.397, 14.552], [4.527, 1.772, 12.718], [8.617, 0.334, 12.042], [6.244, 4.941, 6.76], [4.938, 7.596, 6.802], [1.471, 7.997, 8.448], [6.199, 8.6, 7.074], [1.042, 6.544, 5.923], [1.518, 5.007, 5.639], [0.704, 3.779, 6.359], [11.338, 9.367, 19.109], [6.046, 4.872, 19.611], [7.9, 6.471, 21.53], [11.4, 3.948, 21.34], [7.965, 4.237, 18.988], [9.65, 5.355, 21.822], [9.646, 9.234, 23.276], [11.696, 5.049, 17.307], [7.9, 3.946, 21.338], [2.924, 1.679, 16.143], [4.4, 6.47, 21.531], [9.66, 8.419, 18.208], [6.149, 5.356, 21.822], [2.648, 0.108, 21.808], [9.653, 6.796, 23.342], [9.654, 5.196, 19.751], [11.399, 1.227, 21.522], [2.782, 7.021, 15.564], [9.687, -0.096, 19.769], [5.713, 5.82, 15.541], [7.505, 8.104, 16.02], [6.147, 9.235, 23.28], [6.15, 6.795, 23.345], [7.877, 5.444, 17.561], [7.897, 9.198, 21.326], [6.148, 3.982, 23.291], [11.4, 6.473, 21.52], [6.147, 1.54, 23.336], [11.4, 9.201, 21.324], [7.9, 7.945, 22.912], [9.111, 9.059, 16.307], [6.319, 0.043, 19.733], [4.4, 9.196, 21.326], [2.708, 6.477, 17.48], [11.267, 4.169, 19.091], [2.131, 2.748, 18.625], [9.75, 3.107, 18.195], [2.648, 5.356, 21.821], [11.4, 7.943, 22.907], [2.65, 3.982, 23.293], [2.649, 1.539, 23.338], [1.968, 9.915, 14.222], [4.4, 7.944, 22.913], [4.398, 1.222, 21.52], [2.311, 7.963, 18.792], [6.196, 0.959, 18.036], [11.399, 2.689, 22.92], [7.899, 2.688, 22.918], [4.551, 10.133, 17.73], [2.96, 1.026, 18.057], [9.648, 3.981, 23.294], [7.211, 2.621, 17.967], [4.398, 3.946, 21.337], [6.442, 8.03, 19.068], [3.774, 4.629, 17.302], [6.148, 0.106, 21.806], [2.644, 6.794, 23.342], [7.899, 1.223, 21.524], [2.291, 3.606, 16.144], [4.282, 4.046, 19.154], [9.649, 1.539, 23.34], [4.495, 8.69, 19.128], [2.644, 10.369, 19.708], [11.076, 2.719, 15.534], [4.542, 7.123, 17.9], [2.648, 9.234, 23.278], [4.286, 5.869, 14.342], [9.649, 0.109, 21.807], [4.633, 2.141, 18.664], [7.766, 10.314, 17.562], [8.025, 9.216, 19.238], [4.399, 2.688, 22.916], [1.553, 7.955, 13.977], [10.553, 8.181, 15.376], [2.631, 5.217, 19.649], [11.681, 0.65, 15.45], [9.086, 2.553, 16.214], [9.598, 0.495, 15.697], [6.508, 6.754, 17.038], [7.263, 0.962, 12.731], [11.772, -0.052, 17.459], [4.119, 7.566, 13.192]]}, "run_times": ["melt and quench of 2 cells with the learned potential PET-MAD, 64 runs (154 atoms): 2,175 to 4,203 s each on 4 vCPUs (AMD EPYC, Intel Xeon).", "r²SCAN relaxation, 128 runs (154 atoms): 75 to 1,168 s each on 16 vCPUs (AMD EPYC, Intel Xeon).", "HSE06 single point, 4 runs (154 atoms): 345 to 671 s each on 16 vCPUs (AMD EPYC, Intel Xeon)."]}